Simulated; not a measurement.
{"formula": "SrAu2In5", "space_group": "Immm", "property": "electric field gradients and quadrupole couplings", "method": {"name": "r²SCAN", "program": "dft", "known_error": "These runs use's own PAW data, which differ from the ground state's."}, "notes": ["The gradients are for atoms at rest. Vzz is the tensor's principal value of largest size. A coupling is the size of eQVzz/h, for the isotope's tabulated quadrupole moment Q (Stone, IAEA, INDC(NDS)-0833, 2021). A site's number counts its element's sites in the structure's order.", "Spin–orbit coupling is left out, which can move the gradients at and beside Au and In. In our tests it moved some heavy elements' by next to nothing, and Bi's in Bi₂Se₃ by over half.", "At Sr, In1 and In2, a coarser mesh of k-points may change the gradient by up to a quarter, or by 0.04 × 10²¹ V/m² where it is small."], "structure": {"cell": {"a": 4.44, "b": 8.246, "c": 10.826}, "sites": [["Sr", "2a", 0, 0, 0], ["Au", "4j", 0.5, 0, 0.2393], ["In", "2d", 0.5, 0, 0.5], ["In", "8l", 0, 0.1908, 0.3529]], "relaxed_in": "r²SCAN", "starting_structure": "a calculated one from the Alexandria database"}, "values": {"sites": {"Sr": {"Vzz_1e21_V_per_m2": 5.41, "asymmetry": 0.06, "isotope": "87Sr", "quadrupole_coupling_size_MHz": 39.9, "highest_NQR_line_MHz": 6.65}, "Au": {"Vzz_1e21_V_per_m2": -7.85, "asymmetry": 0.71, "Vzz_axis": "along b", "isotope": "197Au", "quadrupole_coupling_size_MHz": 104, "highest_NQR_line_MHz": 56.2}, "In1": {"Vzz_1e21_V_per_m2": -7.66, "asymmetry": 0.29, "isotope": "115In", "quadrupole_coupling_size_MHz": 143, "highest_NQR_line_MHz": 23.7}, "In2": {"Vzz_1e21_V_per_m2": -8.17, "asymmetry": 0.1, "isotope": "115In", "quadrupole_coupling_size_MHz": 152, "highest_NQR_line_MHz": 25.4}}}, "ground_state": {"method": "r²SCAN", "program": "dft", "energy_above_hull_meV_per_atom": 42, "magnetic_order": "none"}, "notes_on_the_results": {"notes": ["By Löwdin's projections in the DFT code, Au's d orbitals hold 9.63 electrons, and dxy + dx²−y² − (dxz + dyz)/2 − dz² is +0.02, with z along the axis of Vzz. These counts move charge from anions to cations, so they compare only between sites with like neighbours, and to about 0.03 electron. A positive imbalance makes Vzz more positive, but uneven p orbitals, which aren't counted, often outweigh it.", "The gradient at Au is less sure than the known error says. Those of linear gold(I) were 11 to 38% too small, and those of square-planar gold(III) up to 1.9 mm/s off, most of all where the measured one is near zero.", "The remaining notes are on the crystal's structure and ground state.", "The crystal's relaxation began in space group C2/m with 8 atoms in the primitive cell, and ended within 0.03 Å of the higher symmetry of space group Immm."]}, "run_times": {"this_property": ["r²SCAN single point with electric field gradients (8 atoms, 2,160 k-points): 46 s on 16 vCPUs (Intel Xeon).", "r²SCAN single point with electric field gradients on a coarser k-mesh as a check (8 atoms, 960 k-points): 2.5 min on 4 vCPUs (Intel Xeon).", "r²SCAN single point (8 atoms, 480 k-points): 18 s on 16 vCPUs (AMD EPYC).", "Together these used 27 vCPU-minutes."]}}